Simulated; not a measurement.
{"formula": "Ca4P2O", "space_group": "I4/mmm", "property": "lattice thermal conductivity", "of": {"temperature_K": 300}, "method": {"name": "the phonons' Boltzmann equation with three-phonon, four-phonon and isotope scattering, and wave-like tunnelling between branches, on forces from r²SCAN", "program": "The DFT code, phono3py 4.13 and FourPhonon 1.3, with our own scripts for the force constants", "known_error": "In our tests near 300 K, some in PBEsol, crystals that were too anharmonic for this method or had imaginary modes came out at 0.3 to 4 times the measured value."}, "notes": ["The crystal is taken as perfectly ordered, and any mixing of its elements on one kind of site, as in a solid solution, would usually lower the conductivity, and greatly if their masses differ widely.", "An element's sites are numbered in the order in which the structure lists them.", "Wavevectors q are in the reciprocal axes of the conventional cell.", "The remaining notes are on the crystal's structure and ground state.", "The gap in r²SCAN is typically 20 to 30% too narrow, by our tests."], "caution": "Some of these results are doubtful; see the notes after them.", "values": {"conductivity_W_per_m_K": null}, "structure": {"cell": {"a": 4.486, "c": 15.042}, "sites": [["Ca", "4c", 0, 0.5, 0], ["Ca", "4e", 0, 0, 0.1732], ["P", "4e", 0, 0, 0.3638], ["O", "2a", 0, 0, 0]], "relaxed_in": "r²SCAN", "starting_structure": "a calculated one from the Materials Project"}, "ground_state": {"method": "r²SCAN", "program": "dft", "energy_above_hull_meV_per_atom": 0, "magnetic_order": "none"}, "notes_on_the_results": {"notes": ["The conductivity isn't settled, since at 300 K the calculated widths of its phonons are on average 10.0% of their frequencies, and we trust this perturbation theory only up to 8%. Without four-phonon scattering, whose calculated rates are unsure once they are so high, the mean width would be 4.9%. The fitted force constants give no imaginary phonon.", "The solution itself came to 2.44 W/(m K), as a mean over directions. That and the figures below may be far off, and count as no values. In our tests, crystals that were too anharmonic mostly came out at 0.4 to 0.9 times their measured conductivities, but CuI at 4 times. The force constants were fitted to the forces in 98 randomly displaced supercells, with Born charges found by perturbation theory with r²SCAN.", "By direction, the solution came to 2.47 W/(m K) in the plane of a and b, and 2.36 along c.", "The heat capacity is 1.73 MJ/(m³ K). In displacements as large as classical thermal motion's, the cubic forces are 15% of the harmonic ones. The strongest bonds set that figure, which says little of a loosely held atom. Over all the modes, most of which carry little heat, the phonons' widths are on average 10.0% of their frequencies, and would be 4.9% without four-phonon scattering. Four-phonon collisions make 21% of the scattering of those that carry the heat.", "Half of the heat is carried by phonons below 61 cm⁻¹, and nine tenths below 318, in a spectrum that reaches 515 and whose widest gap runs from 405 to 461. Half is carried by free paths of over 15 nm, in modes that hold 0.65% of the heat capacity. Half is carried by phonons that are faster than 3.7 km/s, and half by those that live longer than 3.5 ps. These medians follow whichever modes still carry the heat, so more scattering can raise them.", "By frequency, in steps of 50 cm⁻¹ from zero, the shares of the heat are 37, 27, 7, 8, 5, 5, 6 and 3%, with 3% above 400. By branch, counted from the lowest at each wavevector, the first 6 carry 23, 26, 15, 1, 1 and 1%, and the other 15 together 33%.", "These are the 8 modes with the largest shares of the heat on this mesh of 1,690 wavevectors, each with its number of equivalent wavevectors, its frequency, speed and lifetime, and their joint share: branch 2 at q = (1/13, 0, 0), ×4, 24 cm⁻¹, 4.1 km/s, 60 ps, 6.5%; branch 3 at q = (1/13, 0, 1/5), ×8, 51 cm⁻¹, 6.9 km/s, 8.9 ps, 4.2%; branch 3 at q = (1/13, 0, 0), ×4, 42 cm⁻¹, 7.2 km/s, 12 ps, 3.9%; branch 2 at q = (0, 0, 1/5), ×2, 18 cm⁻¹, 4.0 km/s, 110 ps, 3.8%; branch 1 at q = (0, 0, 1/5), ×2, 18 cm⁻¹, 4.0 km/s, 110 ps, 3.8%; branch 1 at q = (1/13, 0, 1/5), ×8, 29 cm⁻¹, 3.9 km/s, 21 ps, 3.3%; branch 1 at q = (1/13, 0, 0), ×4, 23 cm⁻¹, 3.9 km/s, 23 ps, 2.3%; branch 2 at q = (1/13, 1/13, 1/5), ×8, 42 cm⁻¹, 4.4 km/s, 11 ps, 1.9%. The modes nearest Γ also stand for the longer waves that the mesh misses, so their shares, and those of the lowest frequencies, depend on the mesh. The four-phonon rates are sampled at random, so the lifetime and share of a mode that is scattered mostly that way can be far off.", "It would be 32% higher without four-phonon scattering, 1% higher with one isotope of each element, and the same by relaxation times, which treat every collision as resisting the flow. Tunnelling between modes gives 16% of it, or 0.39 W/(m K), which is left out of the shares of the heat above. Our own correction for the longest sound waves, which phono3py's mesh samples poorly, gives 11% of the conductivity. In grains of 100 nm, whose walls scatter every phonon, it is 1.88 W/(m K), or 77% as much. Of the heat in those grains, tunnelling aside, half is carried below 94 cm⁻¹ and nine tenths below 336, and the lowest three branches carry 51%. With the bulk crystal's tunnelling, the conductivity within such a grain is 1.97 W/(m K) along a, 1.97 along b and 1.71 along c. Tunnelling isn't calculated again for the mean values without four-phonon scattering, with one isotope of each element and in grains, but is held at 0.39 W/(m K).", "By the fitted force constants, the lowest optical mode at Γ is 106 cm⁻¹, moving the atoms mostly perpendicular to c, with 81% of its kinetic energy on Ca (63% on Ca2 and 18% on Ca1) and 18% on P; and the lowest mode of the waves that double the cell, at q = (1/2, 1/2, 0), is 37 cm⁻¹, with 97% of its kinetic energy on Ca (73% on Ca2 and 24% on Ca1). Under 40 cm⁻¹ the fit can be off by tens of cm⁻¹, and can hide a weak instability.", "At 300 K its phonons are strongly damped. Heat then also shifts their frequencies, which is left out, and can change the value by a third or more.", "A separate calculation of its harmonic spectrum, by frozen waves, found no imaginary mode at its own wavevectors."]}, "run_times": {"this_property": ["Drawing of randomly displaced supercells: 1 s on 4 vCPUs (AMD EPYC).", "r²SCAN single point, 90 runs: from 12 s (21 atoms, 12 k-points) to 25 s (35 atoms, 8 k-points) on 4 vCPUs (AMD EPYC), summing to 29 min.", "r²SCAN single point, 12 runs: from 6 s (35 atoms, 12 k-points) to 24 s (35 atoms, 3×3×3 k-mesh) on 16 vCPUs (AMD EPYC), summing to 2.2 min.", "r²SCAN DFPT permittivity and Born charges with their ground state (7 atoms, 100 k-points, 600-point k-mesh for the density and further k-points of its own for the field's response): 73 s on 4 vCPUs (AMD EPYC).", "phono3py and FourPhonon, phonon Boltzmann transport with three-phonon scattering and randomly sampled four-phonon processes, after a fit of force constants to given forces (7 atoms, 1,690 three-phonon q-points): 3.9 min on 16 vCPUs (AMD EPYC).", "Together these used 3.7 vCPU-hours."]}}